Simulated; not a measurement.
{"formula": "BiWSbO6", "space_group": "C2", "property": "Seebeck coefficient against doping and temperature", "of": {"carriers": "electrons"}, "method": {"name": "Boltzmann equation at a constant relaxation time, on r²SCAN's bands with spin–orbit coupling", "program": "The DFT code and BoltzTraP2 26.3.1", "known_error": "In our only tests with gaps over 1 eV in r²SCAN, on three oxides and TiCoSb, whose gaps reach 2.2 eV, it fell short of all 14 measured coefficients, typically by a third. Our checks add no k-points between the lines that a note describes, so a value can occasionally be off by several times what they show, above all where many bands cross near an edge, as in a supercell."}, "notes": ["Each mass is that of one parabolic band with as many electrons and the same conductivity or Seebeck coefficient.", "While one sign of carrier conducts, the coefficient depends on how the relaxation time changes with energy, and not on its length. The second set of values has scattering in proportion to the density of states, which in doped crystals missed measurements by more, nearly always falling short, and sometimes had the wrong sign.", "The highest power factor is sought among the dopings of 10¹⁷ to 10²¹ per cm³ that give the coefficient the carriers' own sign, and leave the Fermi level within 0.5 eV of the gap.", "Doping only moves the Fermi level in the static crystal's bands, which is crude at 10²¹ per cm³. Phonon drag and polarons are left out, and whether the crystal can be so doped or so heated isn't calculated.", "The remaining notes are on the crystal's structure and ground state.", "With spin–orbit coupling a gap in r²SCAN is usually too narrow, so it needn't be nearer the real one than the gap without."], "caution": "Some of these results are doubtful; see the notes after them.", "structure": {"cell": {"a": 16.363, "b": 5.648, "c": 5.505, "beta": 90.09}, "sites": [["Bi", "4c", 0.1756, 0, 0.0138], ["W", "2a", 0, 0.5661, 0], ["W", "2b", 0, 0.07, 0.5], ["Sb", "4c", 0.1727, 0.4658, 0.4877], ["O", "4c", 0.0089, 0.3619, 0.7523], ["O", "4c", 0.0082, 0.8689, 0.7466], ["O", "4c", 0.1128, 0.1397, 0.4663], ["O", "4c", 0.1099, 0.6403, 0.0331], ["O", "4c", 0.2447, 0.3163, 0.239], ["O", "4c", 0.2563, 0.8139, 0.2592]], "relaxed_in": "r²SCAN", "starting_structure": "a calculated one from the Materials Project"}, "values": {"net_doping_per_cm3": [1e+18, 1e+19, 1e+20, 1e+21], "seebeck_coefficient_microvolt_per_K": {"300 K": [-538, -340, -146, -34], "600 K": [-605, -407, -211, -65], "900 K": [-650, -452, -256, -91]}, "seebeck_coefficient_with_scattering_by_density_of_states_microvolt_per_K": {"300 K": [-523, -325, -131, -26], "600 K": [-581, -383, -186, -52], "900 K": [-622, -424, -227, -74]}, "seebeck_coefficient_by_axis_microvolt_per_K": {"best conducting": {"300 K": [-541, -343, -149, -34], "600 K": [-610, -412, -217, -64], "900 K": [-655, -457, -261, -90]}, "second": {"300 K": [-535, -337, -142, -34], "600 K": [-598, -400, -204, -65], "900 K": [-643, -445, -249, -90]}, "third": {"300 K": [-458, -260, null, null], "600 K": [null, null, null, null], "900 K": [null, null, null, null]}}, "conductivity_over_relaxation_time_1e18_per_ohm_m_s": {"300 K": [0.032, 0.32, 3.1, 20], "600 K": [0.028, 0.28, 2.7, 20], "900 K": [0.025, 0.25, 2.5, 20]}, "conductivity_over_relaxation_time_by_axis_1e18_per_ohm_m_s": {"best conducting": {"300 K": [0.054, 0.54, 5.2, 38], "600 K": [0.049, 0.49, 4.8, 38], "900 K": [0.045, 0.45, 4.4, 37]}, "second": {"300 K": [0.042, 0.42, 4.0, 22], "600 K": [0.036, 0.36, 3.4, 23], "900 K": [0.031, 0.31, 3.0, 23]}, "third": {"300 K": [0.00016, 0.0015, null, null], "600 K": [null, null, null, null], "900 K": [null, null, null, null]}}, "fermi_level_above_the_conduction_band_bottom_eV": {"300 K": [-0.11, -0.04, 0.03, 0.25], "600 K": [-0.26, -0.14, 0.0, 0.25], "900 K": [-0.43, -0.25, -0.06, 0.24]}, "conductivity_mass_in_electron_masses": {"300 K": [0.88, 0.88, 0.91, 1.4], "600 K": [0.99, 1.0, 1.0, 1.4], "900 K": [1.1, 1.1, 1.1, 1.4]}, "seebeck_mass_in_electron_masses": {"300 K": [1.4, 1.4, 1.3, 1.1], "600 K": [1.2, 1.2, 1.1, 1.1], "900 K": [1.1, 1.1, 1.1, 1.1]}, "highest_power_factor_over_relaxation_time_1e10_W_per_m_K2_s": {"300 K": 6.7, "600 K": 13, "900 K": 20}, "doping_at_that_power_factor_per_cm3": {"300 K": 7e+19, "600 K": 2e+20, "900 K": 3e+20}, "seebeck_coefficient_at_that_power_factor_microvolt_per_K": {"300 K": -171, "600 K": -168, "900 K": -162}, "gap_of_these_bands_eV": 2.23}, "ground_state": {"method": "r²SCAN", "program": "dft", "energy_above_hull_meV_per_atom": 13, "magnetic_order": "none"}, "notes_on_the_results": {"notes": ["The bands have a gap of 2.23 eV, against a gap of 2.36 eV without spin–orbit coupling.", "Within 0.3 eV of their bottom, the conduction bands have minima at a point near k = (0.97, 0, −0.18) (2 valleys, in one spin–orbit branch). Here k is in the reciprocal axes of the conventional cell. Valleys with a barrier of under 15 meV between them count as one. Where the coupling parts the spins, a valley that is named for a point may lie beside it. Where two bands cross, the interpolation can make the crossing look like a valley.", "The sums count the calculated bands' states within 1.2 eV of the band edges, with BoltzTraP2's limit on the Fermi function's argument (fd._FD_XMAX) set to 60. For the second set, our script finds the mean squared velocity at each energy in bins of 0.005 meV, on up to eight randomly shifted k-meshes.", "BoltzTraP2 interpolated the bands from 1,665 k-points that symmetry leaves distinct, and misses further points near the edges by about 1 meV. The crystal's lattice planes lie up to 8.2 Å apart, so each k-point near a band edge was put on a line of 16 across the zone, at right angles to those planes. As a check, the sums were repeated with lines of half as many, and with a Fourier series that is smoother from one line to the next, each time with other random shifts. That changes the given tables of Seebeck coefficients and conductivities by 5% or less, with a coefficient's size taken as at least 86 μV/K and at most 500. Any that it changes by over 5%, or doesn't give, is null, as is an axis's coefficient wherever its conductivity is. So is any mass or power factor that rests on one, or itself changes by over 10%, or whose best doping isn't settled.", "The values without an axis are for grains of all orientations side by side. In so low a symmetry the axes are the conductivity's principal ones, which are found anew at each doping and temperature. It can conduct under 5% as well along the third as it does at best, so the coefficient there is of little use.", "The remaining notes are on the crystal's structure and ground state.", "Without spin–orbit coupling, a wide gap in r²SCAN of an oxide of Bi is typically within about 10% of the measured edge of absorption."]}, "run_times": {"this_property": ["r²SCAN+SOC single point with band energies, 4 runs (18 atoms, 36 k-points): from 25 s (bands at 57 k-points) to 4.4 min (bands at 172 k-points) on 16 vCPUs, summing to 6.2 min.", "r²SCAN+SOC single point with band energies, 6 runs (18 atoms, 36 k-points): from 2.1 min to 7.7 min (both of those: bands at 206 k-points) on 16 vCPUs (Intel Xeon), summing to 23 min.", "BoltzTraP2, band interpolation and Boltzmann transport, 3 runs (18 atoms, 24 bands): from 76 s (837 irreducible k-points) to 93 s (1,665 irreducible k-points) on 4 vCPUs (AMD EPYC), summing to 4.3 min.", "BoltzTraP2, band interpolation and search for valleys (18 atoms, 24 bands, 437 irreducible k-points): 3 s on 4 vCPUs (Intel Xeon).", "Together these used 8.2 vCPU-hours."]}}